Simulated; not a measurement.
{"formula": "Rb3Ag2SnCl9", "space_group": "P-3m1", "property": "Bader charges", "method": {"name": "r²SCAN+rVV10, with Bader's analysis of the density", "program": "our DFT code", "known_error": "In our tests on over 100 crystals, our DFT code's and VASP's mean charges of an element differed by 0.01 e in the median, and by about 0.3 e at most, in perchlorates, where our DFT code's match a calculation with all the electrons."}, "notes": ["Sites are numbered by element in the order of the structure's list, and are given only where an element's atoms differ by 0.05 e or more.", "A Bader charge is not an oxidation state: in a salt it's usually smaller, and in an alloy it also counts how the atoms share the space.", "Our own script averages the atoms' charges, and gives any maximum of the density on a bond between two like atoms of a non-metal or metalloid to those atoms.", "Electrons between the atoms, as in an electride, count as an atom's unless the density has a maximum there.", "The values leave out spin–orbit coupling.", "The remaining notes are on the crystal's structure and ground state.", "r²SCAN+rVV10 puts Cu's and Ag's filled d levels too high, so such a compound's gap is typically 1 to 2 eV too narrow, and can close."], "structure": {"cell": {"a": 7.311, "c": 8.999}, "sites": [["Rb", "1a", 0, 0, 0], ["Rb", "2d", "1/3", "2/3", 0.2886], ["Ag", "2d", "1/3", "2/3", 0.8367], ["Sn", "1b", 0, 0, 0.5], ["Cl", "3e", 0.5, 0, 0], ["Cl", "6i", 0.1597, 0.8403, 0.6583]], "relaxed_in": "r²SCAN+rVV10", "starting_structure": "a calculated one from the Alexandria database"}, "values": {"mean_charges_e": {"Rb": 0.89, "Ag": 0.66, "Sn": 2.02, "Cl": -0.67}, "charges_of_unlike_sites_e": {"Cl1": -0.71, "Cl2": -0.65}, "mean_basin_volumes_Å3": {"Rb": 29.7, "Ag": 17.7, "Sn": 13.1, "Cl": 31.0}}, "ground_state": {"method": "r²SCAN+rVV10", "program": "our DFT code", "energy_above_hull_meV_per_atom": 49, "magnetic_order": "none"}, "run_times": {"this_property": ["Our DFT code, r²SCAN+rVV10 single point with Bader charges (15 atoms, 288 k-points): 8 s on 16 vCPUs (AMD EPYC)."]}}